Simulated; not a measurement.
{"formula": "Rb2AuGaH6", "space_group": "Cm", "property": "effective masses", "method": {"name": "r²SCAN without spin–orbit coupling or phonons, as the bare bands' conductivity masses, averaged over each edge's carriers at 300 K", "program": "The DFT code and BoltzTraP2 26.3.1", "known_error": "In our tests against HSE06 with spin–orbit coupling, r²SCAN's mean masses were 8% off for the electrons of 12 semiconductors and 13% off for the holes of nine, which were mostly too light."}, "notes": ["A carrier's mass is the harmonic mean over directions.", "The distance to the next band is the least at one k-point, among the states within 0.1 eV of the edge.", "Spin–orbit coupling on its heavy atoms can change the masses markedly.", "Coordinates of k are in the reciprocal axes of the conventional cell.", "The remaining notes are on the crystal's structure and ground state.", "The gap in r²SCAN is typically 20 to 30% too narrow, by our tests.", "With spin–orbit coupling a gap in r²SCAN is usually too narrow, so it needn't be nearer the real one than the gap without."], "caution": "Some of these results are doubtful; see the notes after them.", "values": {"electron_mass_mₑ": 1.1, "electron_masses_by_direction_mₑ": {"along b": 0.57, "at 3° from a": 1.4, "at 3° from the normal to the ab plane": 4.2}, "electron_density_of_states_mass_mₑ": 4.6, "effective_density_of_conduction_states_at_300_K_per_cm3": 2.5e+20, "conduction_bottom_at": "near k = (0.01, 0.48, −0.03)", "distance_to_the_next_conduction_band_eV": 0.27, "hole_mass_mₑ": 1.8, "hole_masses_by_direction_mₑ": {"at 10° from the normal to the ab plane": 1.0, "at 10° from a": 2.5, "along b": 3.5}, "hole_density_of_states_mass_mₑ": 4.9, "effective_density_of_valence_states_at_300_K_per_cm3": 2.7e+20, "valence_top_at": "zone-boundary point k = (0, 0, 0.5)", "distance_to_the_next_valence_band_eV": 0.38}, "structure": {"cell": {"a": 8.514, "b": 8.515, "c": 6.152, "beta": 125.43}, "sites": [["Rb", "4b", 0, 0.2457, 0], ["Au", "2a", 0.0841, 0, 0.586], ["Ga", "2a", 0.5141, 0, 0.513], ["H", "2a", 0.2198, 0, 0.9133], ["H", "2a", 0.6495, 0, 0.4127], ["H", "2a", 0.6517, 0, 0.8313], ["H", "2a", 0.9466, 0, 0.2598], ["H", "4b", 0.3898, 0.1555, 0.4186]], "relaxed_in": "r²SCAN", "starting_structure": "a calculated one from the Alexandria database"}, "ground_state": {"method": "r²SCAN", "program": "dft", "energy_above_hull_meV_per_atom": 32, "magnetic_order": "none"}, "notes_on_the_results": {"notes": ["HSE06 puts the conduction bottom at zone-boundary point k = (0.5, 0.5, −0.5), so the electrons' masses may differ from these."]}, "run_times": {"this_property": ["r²SCAN single point with band energies, 2 runs (10 atoms, 60 k-points): 11 s (bands at 1 k-point) and 28 s (bands at 88 k-points) on 4 vCPUs (Intel Xeon).", "r²SCAN single point with band energies, 4 runs (10 atoms, 60 k-points): from 9 s (bands at 290 k-points) to 31 s (bands at 320 k-points) on 16 vCPUs, summing to 82 s.", "BoltzTraP2, band interpolation and Boltzmann transport (10 atoms, 4 bands, 597 irreducible k-points): 8 s on 4 vCPUs (AMD EPYC).", "Together these used 25 vCPU-minutes."]}}